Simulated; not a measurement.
{"formula": "Sr2AgF6", "space_group": "Cmce", "property": "refractive index and optical absorption", "method": {"name": "r²SCAN by independent particles, moved to HSE06's gap, without excitons, local fields, phonons or spin–orbit coupling", "program": "dft", "known_error": "We have no test on magnets, and in our tests on 54 other crystals with direct gaps over 1.2 eV, it missed the refractive index measured below the gap by 3% on average."}, "notes": ["In a magnet one shift for all transitions is crude, and those within an ion's own shell, which colour many such crystals, are missing.", "The onsets share the error of HSE06's gap. We have no test on such magnets, and in our tests on 44 magnetic insulators of 3d metals HSE06 missed the measured gap by 0.7 eV on average.", "Coordinates of k are in the reciprocal axes of the conventional cell.", "The remaining notes are on the crystal's structure and ground state.", "r²SCAN can choose the wrong magnetic order, or give one to a crystal that really has none."], "caution": "Some of these results are doubtful; see the notes after them.", "values": {"refractive_index_at_long_wavelengths": 1.54, "electronic_permittivity": 2.38, "refractive_index_at_589_nm": 1.56, "refractive_index_at_589_nm_by_polarisation": {"along a": 1.59, "along b": 1.54, "along c": 1.54}, "birefringence_at_long_wavelengths": 0.043, "birefringence_at_589_nm": 0.05, "abbe_number": 40, "onset_of_direct_absorption_at_1_per_μm_eV": 4.46, "onset_above_band_gap_eV": 1.31, "onset_of_direct_absorption_at_10_per_μm_eV": 5.14, "direct_absorption_at_589_nm_per_μm": 0, "efficiency_of_an_ideal_solar_cell_0.5_μm_thick_by_direct_absorption_percent": 0.0}, "structure": {"cell": {"a": 16.994, "b": 5.766, "c": 5.763}, "sites": [["Ag", "4a", 0, 0, 0], ["Sr", "8d", 0.3349, 0, 0], ["F", "8e", 0.25, 0.2439, 0.25], ["F", "16g", 0.0849, 0.1859, 0.8136]], "relaxed_in": "r²SCAN", "starting_structure": "a guess, made by putting other elements into another crystal's structure, and relaxing or resizing it with learned potentials"}, "ground_state": {"method": "r²SCAN", "program": "dft", "energy_above_hull_meV_per_atom": 3, "magnetic_order": "ferromagnetic", "kind_of_order_is_decided_in_this_method": false}, "notes_on_the_results": {"notes": ["Every transition is moved up by 1.78 eV, which makes the least direct gap 3.84 eV, as in HSE06. The band gap in HSE06 is 3.16 eV, and without a phonon or the flip of a spin nothing is absorbed between the two.", "The transition across r²SCAN's least direct gap, at the zone-boundary point k = (1, 0, 0), is forbidden or nearly so: its Kane energy 2|p|²/m is under 0.01 eV. The first transition at that point whose mean Kane energy is 1 eV or more lies 2.46 eV higher.", "Direct absorption that is under 1 per μm, but can still matter in a thick piece, begins at the least direct gap of 3.84 eV.", "Some polarisation reaches 1 per μm at 3.90 eV, but from 4.07 to 4.44 eV none does, and only at 4.48 eV do they all. By axis, it is first reached at 3.90 eV along a, 4.48 eV along b and 4.48 eV along c. In between, the strongest absorption falls back to 0.00 per μm, at 4.23 eV.", "Up to 11 eV, the mean ε₂, smoothed, has peaks of 1.8 at 5.5 eV and 1.6 at 6.2 eV.", "Sunlight (AM1.5G) offers 1.2 mA/cm² above the band gap of 3.16 eV, of which a film 500 nm thick on a mirror, with no reflection at its front, absorbs 0.0 by direct transitions. With only the radiative loss of a perfect absorber with that gap, a film's efficiency would be 0.0%.", "A weaker band lies below the main absorption, and the onset at 1 per μm may be either's.", "The remaining notes are on the crystal's structure and ground state.", "The magnetic order is undecided, since the lowest states are too close to rank with confidence.", "Without a U, the gap in r²SCAN of a compound with moments on an open d shell can be several times too narrow."]}, "run_times": {"this_property": ["HSE06 single point with band energies (18 atoms, 24 k-points, bands at 3 k-points, spin-polarised): 33 s on 16 vCPUs (AMD EPYC).", "r²SCAN single point with independent-particle optics, 2 runs (18 atoms, 160 k-points, spin-polarised): 41 s (1 k-point for the optics, 47 empty bands) and 4.9 min (79 empty bands) on 16 vCPUs (AMD EPYC).", "Together these used 99 vCPU-minutes."]}}